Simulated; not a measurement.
{"formula": "SrTiO3", "space_group": "P4mm", "property": "point defect", "of": {"defect": "La on Sr's site"}, "method": {"name": "r²SCAN supercell at one k-point, searched from several starting structures in PBEsol, corrected for its size, and set against HSE06's band edges", "program": "VASP 6.6.1, with our DFT code for the band edges and the permittivity, and pydefect 0.10.1 for the correction", "known_error": "Twenty donors' levels were 0.15 eV from measured ones on average, but the seven deeper than 0.1 eV were 0.4 off and the worst 1.4; formation energies were 0.5 eV off for Schottky and Frenkel pairs, nearly all in halides, and a like calculation of neutral oxygen vacancies was 0.8 eV off."}, "notes": ["Charges from +1 to −1 were calculated, in a supercell of 60 atoms whose images lie 9.6 Å apart. There, at one mean-value k-point, away from Γ, VASP relaxed ten defect structures with PBEsol, and then, with r²SCAN, the best at each charge that the defect held. A relaxation stops, often at its first step in the second functional, once it is predicted to gain under 4 meV more in the first or 8 meV in the second, and that gain is counted. One that runs out of steps may have up to 50 meV left. The size correction (after Kumagai and Oba) uses a static permittivity taken as 109 to over 200 by axis. In our DFT code's perturbation theory with r²SCAN a polar vibration is imaginary, at 51i cm⁻¹, so the crystal has no static permittivity of its own, and that vibration is taken as real and very soft.", "Only the nearest neighbours are listed, so longer bonds may be left out. In such a compound of Ti, HSE06's gap may be too wide as well as too narrow, and the levels' depths err with it. The edges' error also passes into the formation energies of charged states, and of those with a shallow or localised carrier.", "The remaining notes are on the crystal's structure and ground state.", "The gap in r²SCAN is typically 20 to 30% too narrow, by our tests."], "caution": "Some of these results are doubtful; see the notes after them.", "structure": {"cell": {"a": 3.904, "c": 3.922}, "sites": [["Sr", "1a", 0, 0, 0], ["Ti", "1b", 0.5, 0.5, 0.4965], ["O", "1b", 0.5, 0.5, 0.0161], ["O", "2c", 0.5, 0, 0.516]], "relaxed_in": "r²SCAN", "starting_structure": "a calculated one from the Open Quantum Materials Database"}, "values": {"host_band_gap_eV": 3.36, "stable_charges": [1, 0], "transition_levels": [{"charges": "+1/0", "above_valence_band_eV": 3.36, "below_conduction_band_eV": 0.0, "kind": "shallow donor"}], "formation_energy_with_fermi_level_at_valence_band_top_eV": {"+1": -3.14, "0": 0.21}, "formation_energy_with_fermi_level_in_mid_gap_eV": -1.47, "growth_for_these_energies": {"favours_the_defect": "most", "chemical_potentials_from_elements_at_0_K_eV": {"La": -1.9, "Sr": -0.82}, "in_equilibrium_with": ["solid Sr₉LaTi₁₀O₃₀ from the Materials Project"]}}, "ground_state": {"method": "r²SCAN", "program": "our DFT code", "energy_above_hull_meV_per_atom": 0, "magnetic_order": "none"}, "notes_on_the_results": {"notes": ["By its imaginary polar vibration the perfect crystal would distort at 0 K, and these numbers are for the undistorted form.", "Aligned by the mean electrostatic potential, HSE06's valence-band top lies 0.70 eV below r²SCAN's, and its conduction-band bottom 0.41 eV above r²SCAN's, whose gap is 2.25 eV with the supercell's settings. Unless it is said below, a deep level stays put while those edges move, so its depth changes by that edge's shift.", "The level (+1/0) is shallow: no deeper state of its electron was found by a search that began in PBEsol, and a hydrogen-like model with a calculated band mass of 0.63 free-electron masses binds it by under 0.01 eV.", "At a charge of +1, it has 12 O at 2.65 to 2.76 Å, where Sr had 12 O at 2.72 to 2.81 Å.", "Where La has a partly filled d or f shell, its levels are less sure, since r²SCAN misplaces such a shell. At a charge of −1 the extra electrons spread widely from each of the search's usual starting structures that settled in PBEsol, whose conduction band lies too low. So four distorted starting structures were relaxed again at a k-point where that band lies 0.09 eV higher. None gave a settled structure with those electrons localised in the gap. A DX centre isn't ruled out.", "O₂ is taken as no richer than at 1000 K and 1 bar, and all else is at 0 K. With the Fermi level less than 3.14 eV above the valence-band top its energy is below zero, so it would form until it had pushed the Fermi level back."]}, "run_times": {"this_property": ["Our DFT code, r²SCAN single point, 2 runs (5 atoms): 5 s (128 k-points) and 13 s (588 k-points) on 4 vCPUs.", "Our DFT code, HSE06 single point with band energies (5 atoms, 128 k-points, bands at 2 k-points): 11 s on 16 vCPUs (AMD EPYC).", "Our DFT code, r²SCAN single point with band energies (5 atoms, 384 k-points, bands at 4 k-points): 6 s on 4 vCPUs (AMD EPYC).", "Our DFT code, r²SCAN DFPT Γ-point phonons, permittivity and Born charges with their ground state (5 atoms, 250 k-points, further k-points of its own for the field's response): 21 s on 4 vCPUs (AMD EPYC).", "pydefect, finite-size charge corrections, 10 runs: 2 to 3 s each on 4 vCPUs (AMD EPYC), summing to 28 s.", "Its runs, timed or not, include those on the perfect crystal, and any on an element, but not those behind its hull of competing phases."]}}